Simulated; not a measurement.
{"formula": "C18H18S4", "space_group": "P2_1/c", "property": "orbital make-up of the electronic states", "method": {"name": "r²SCAN+rVV10, with Löwdin's projections of the states", "program": "our DFT code", "known_error": "In our tests on 61 crystals, our DFT code and VASP agreed within 0.05 eV on a centre and 1 point on a share nine times in ten, but another choice of orbitals often changes a share by 10 to 60% of itself, and typically moves a centre by 0.1 eV, or by 0.3 for an early metal's d and 0.7 for a metal's p."}, "notes": ["Our DFT code projects the states on free atoms' orbitals, made orthogonal by Löwdin's method, and our own script averages over energy, so counts and shares are approximate.", "A shell's centre is the mean energy of the middle 80% of its filled states, over all its element's atoms, and its marks are the means around their 10% and 90% points. Its count includes its share of the bonds, so a formally empty shell has one too.", "Energies are from the valence-band top, and states are counted down to −12 eV, or −17 for C 2p and S 3p. A shell may have gaps between its marks, so its centre is a mean and needn't be a level. Weight in a distant band can pull a mark far out, and the centre too.", "The shares of the highest filled and the lowest empty state are means over any states that are degenerate with them. Those within 0.3 eV can differ, since a flatter band nearby can outweigh that state.", "The rest of the states lies in shells that aren't named, such as most elements' outer s, or in no orbital, as between the atoms.", "The remaining notes are on the crystal's structure and ground state.", "In a crystal of molecules, the gap in r²SCAN+rVV10 was typically 35 to 45% narrower than by G₀W₀ in our tests."], "values": {"filled_shells": {"C 2p": {"electrons_per_atom": 3.1, "centre_eV": null, "lower_mark_eV": null, "upper_mark_eV": -1.7}, "H 1s": {"electrons_per_atom": 0.7, "centre_eV": -5.75, "lower_mark_eV": -10.0, "upper_mark_eV": -3.0}, "S 3p": {"electrons_per_atom": 4.2, "centre_eV": -2.41, "lower_mark_eV": -7.4, "upper_mark_eV": -0.1}}, "shares_within_0.3_eV_of_the_valence_band_top_percent": {"S 3p": 91, "C 2p": 6, "the rest": 3}, "shares_within_0.3_eV_of_the_conduction_band_bottom_percent": {"C 2p": 59, "S 3p": 35, "H 1s": 1, "the rest": 5}, "shares_of_the_highest_filled_state_percent": {"S 3p": 93, "C 2p": 5, "the rest": 2}, "shares_of_the_lowest_empty_state_percent": {"C 2p": 59, "S 3p": 35, "H 1s": 1, "the rest": 4}}, "structure": {"cell": {"a": 10.987, "b": 7.035, "c": 12.527, "beta": 123.9}, "sites": [["C", "4e", 0.0108, 0.0482, 0.3517], ["C", "4e", 0.0486, 0.5521, 0.0638], ["C", "4e", 0.2387, 0.1469, 0.3257], ["C", "4e", 0.3244, 0.6559, 0.5173], ["C", "4e", 0.3696, 0.6986, 0.436], ["C", "4e", 0.3891, 0.2163, 0.3803], ["C", "4e", 0.4224, 0.6767, 0.6496], ["C", "4e", 0.4358, 0.2397, 0.7994], ["C", "4e", 0.4892, 0.2374, 0.5135], ["H", "4e", 0.0317, 0.5972, 0.8349], ["H", "4e", 0.0652, 0.6991, 0.0459], ["H", "4e", 0.0648, 0.6138, 0.2418], ["H", "4e", 0.1572, 0.4857, 0.1193], ["H", "4e", 0.2139, 0.6053, 0.4785], ["H", "4e", 0.2946, 0.6845, 0.3327], ["H", "4e", 0.3586, 0.2562, 0.6965], ["H", "4e", 0.3866, 0.6407, 0.7121], ["H", "4e", 0.457, 0.1985, 0.578], ["S", "4e", 0.1343, 0.0528, 0.1802], ["S", "4e", 0.1817, 0.1765, 0.4285]], "relaxed_in": "r²SCAN+rVV10", "starting_structure": "a measured one from the Crystallography Open Database"}, "ground_state": {"method": "r²SCAN+rVV10", "program": "our DFT code", "energy_above_hull_meV_per_atom": 139, "magnetic_order": "none"}, "notes_on_the_results": {"notes": ["Part of C 2p lies far down, among the s bands, which pull its lower mark down to −11.8 eV, and can pull its centre too, which comes out at −5.50 eV, so neither is given as a value."]}, "run_times": {"this_property": ["Our DFT code, r²SCAN+rVV10 single point with density of states (80 atoms, 36 k-points, 288-point k-mesh for the density of states): 4.5 min on 16 vCPUs (Intel Xeon)."]}}